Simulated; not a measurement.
{"formula": "UNi2SiC", "space_group": "Cmcm", "property": "magnetic ground state among collinear orders", "method": {"name": "r²SCAN", "program": "dft", "known_error": "On compounds of Ce, Yb and the actinides in our tests, it told rightly whether a magnet has a net moment or is an antiferromagnet in 29 of 41, and gave moments to 30 of 43 that have no magnetic order. Its competing phases and elements may have used any of our builds. Put on one zero, their energies agreed within 0.13 meV per atom in nine of ten, but about one magnetic run in fifty ended in another state."}, "notes": ["The moments are spins alone, and a site's is that within a sphere whose radius is about 0.4 of its atom's shortest bond.", "The values with spin–orbit coupling rest on a further run, with no atom moved and the spins started along c. All the others leave it out. A small change in an actinide's spin doesn't show that the coupling matters little.", "A partly filled 5f shell has several states in r²SCAN, and a calculation can end in one that is up to 0.1 eV per atom above the lowest, with another gap and another ranking of the magnetic orders. In our tests, r²SCAN's volumes for metals with moments on uranium ran from 4% too small to 7% too large. In our tests against measurement, r²SCAN bound uranium's carbides too weakly, by 0.05 to 0.3 eV per atom, and most where they have least carbon.", "The moments on uranium are the spins alone, without the orbital moment, which opposes the spin and is usually as large or larger. The real moments on uranium, and their order, may be quite different, and in many such metals they vanish.", "The fillings of the 5f orbitals in these states weren't compared, so some of the difference between them may not be a coupling of the spins.", "DFT can miss strong correlation in the 5f bands of uranium, so the real states at the Fermi level may be quite different.", "r²SCAN can give a metal moments that are too large, or that the real one lacks, and can choose the wrong order."], "caution": "Some of these results are doubtful; see the notes after them.", "structure": {"cell": {"a": 3.548, "b": 11.004, "c": 6.709}, "sites": [["U", "4c", 0, 0.467, 0.25], ["Ni", "8f", 0, 0.1721, 0.0564], ["Si", "4c", 0, 0.7351, 0.25], ["C", "4a", 0, 0, 0]], "relaxed_in": "r²SCAN", "starting_structure": "a guess, made by putting other elements into another crystal's structure, and relaxing or resizing it with learned potentials"}, "values": {"magnetic_order": "antiferromagnetic", "kind_of_order_is_decided_in_this_method": true, "net_moment_μB_per_formula_unit": 0.0, "site_moments_μB": {"U": [1.51, -1.51]}, "with_spin_orbit": {"sizes_of_spin_moments_μB": {"U": 1.3}}, "without_it_on_the_same_k_points": {"sizes_of_spin_moments_μB": {"U": 1.5}}, "list_of_orders": [{"order": "the ground state's order (spins opposed in all of the U–U pairs at 3.44 Å, none at 3.49 Å and half at 5.80 Å)", "energy_meV_per_magnetic_atom": -57}, {"order": "spins opposed in none of the U–U pairs at 3.44 Å, all at 3.49 Å and all at 5.80 Å", "energy_meV_per_magnetic_atom": -42}, {"order": "spins opposed in none of the U–U pairs at 3.44 Å, all at 3.49 Å and none at 5.80 Å", "energy_meV_per_magnetic_atom": -33}, {"order": "spins opposed in none of the U–U pairs at 3.44 Å, half at 3.49 Å and all at 5.80 Å", "energy_meV_per_magnetic_atom": -27}, {"order": "parallel spins (1.1 μB on U)", "energy_meV_per_magnetic_atom": 0}]}, "ground_state": {"method": "r²SCAN", "program": "dft", "energy_above_hull_meV_per_atom": 3}, "notes_on_the_results": {"notes": ["By their coarse meshes of k-points, the list's energies can be several meV off.", "Spins are parallel out to 3.43 Å, and opposed in all of the U–U pairs at 3.55 Å and in all at 4.94 Å. The spins form alternating (110) layers, 3.4 Å apart.", "This is the lowest state found from ten collinear starts. The list's distances and energies, per U, are from rougher runs with fewer k-points, on the structure relaxed from parallel spins. With the two compared states relaxed and with the full k-points, this state lies 94 meV per U below parallel spins. The list leaves out further states, from −25 up."]}}